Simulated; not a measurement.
{"formula": "GeAs4Te7", "space_group": "P-3m1", "property": "spin–orbit splittings at the band edges", "method": {"name": "r²SCAN with spin–orbit coupling", "program": "dft", "known_error": "In our tests on 11 semiconductors with no atom heavier than tellurium, r²SCAN's split-off energies were typically 5% under the measured ones (in Carrier and Wei, arXiv:cond-mat/0403409), while its gaps are usually too narrow, and its spin splittings have had only one test against measurement (Sakano et al., arXiv:1205.3005)."}, "notes": ["The bands, and so the gap, were made self-consistent with spin–orbit coupling, with no atom moved.", "The crystal has an inversion, which with time reversal keeps every level twofold, so no band's spins are split.", "Coordinates of k are in the reciprocal axes of the conventional cell.", "The remaining notes are on the crystal's structure and ground state.", "The ground state's two gaps alone don't show whether spin–orbit coupling has inverted the bands.", "With spin–orbit coupling a gap in r²SCAN+rVV10 is usually too narrow, unless the bands are inverted, so it needn't be nearer the real one than the gap without."], "caution": "Some of these results are doubtful; see the notes after them.", "structure": {"cell": {"a": 4.076, "c": 23.197}, "sites": [["Ge", "1a", 0, 0, 0], ["As", "2d", "1/3", "2/3", 0.1554], ["As", "2d", "1/3", "2/3", 0.4211], ["Te", "1b", 0, 0, 0.5], ["Te", "2c", 0, 0, 0.2228], ["Te", "2d", "1/3", "2/3", 0.6471], ["Te", "2d", "1/3", "2/3", 0.9248]], "relaxed_in": "r²SCAN+rVV10", "starting_structure": "a calculated one from the Materials Project"}, "values": {"r²SCAN_gap_without_the_coupling_eV": 0.33, "r²SCAN_gap_with_the_coupling_eV": 0.14, "valence_top_at": "near k = (0, 0.14, 0.34)", "conduction_bottom_at": "A", "valence_spin_splitting_meV": 0, "valence_spin_splitting_coefficient_α_eV_Å": 0, "conduction_spin_splitting_meV": 0, "conduction_spin_splitting_coefficient_α_eV_Å": 0}, "ground_state": {"method": "r²SCAN+rVV10", "program": "dft", "energy_above_hull_meV_per_atom": 21, "magnetic_order": "none"}, "notes_on_the_results": {"notes": ["In so narrow a gap the coupling may have inverted the bands, which this calculation doesn't check.", "Without the coupling, neither edge is a threefold level that lies clear of the other bands, so no split-off energy is given.", "The remaining notes are on the crystal's structure and ground state.", "In r²SCAN+rVV10, a gap as narrow as this crystal's is often half the real one, or less."]}, "run_times": {"this_property": ["r²SCAN single point, 2 runs (12 atoms): 12 s (36 k-points) and 15 s (144 k-points) on 4 vCPUs.", "r²SCAN single point with band energies, 4 runs (12 atoms, 144 k-points): from 15 s (bands at 73 k-points) to 28 s (bands at 107 k-points) on 16 vCPUs, summing to 88 s.", "r²SCAN single point with band energies (12 atoms, 144 k-points, bands at 29 k-points): 50 s on 4 vCPUs (Intel Xeon).", "r²SCAN+SOC single point with band energies (12 atoms, 98 k-points, with a search for the band edges): 10 min on 16 vCPUs (AMD EPYC).", "Together these used 3.2 vCPU-hours."]}}